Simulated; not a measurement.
{"formula": "Sr2GdNbO6", "space_group": "P2_1/c", "property": "lattice thermal conductivity", "of": {"temperature_K": 300}, "method": {"name": "the phonons' Boltzmann equation with three-phonon, four-phonon and isotope scattering but none by spins, and wave-like tunnelling between branches, on forces from r²SCAN", "program": "The DFT code, phono3py 4.13 and FourPhonon 1.3, with our own scripts for the force constants", "known_error": "In our test of r²SCAN near 300 K on 44 crystals that are bonded in three dimensions, it lay typically 13% above single crystals' measured values and 50% above polycrystals', and one in ten was off by a factor of 2. None of those was a metal or a magnet, or held hydrogen."}, "notes": ["The crystal is taken as perfectly ordered, and any mixing of its elements on one kind of site, as in a solid solution, would usually lower the conductivity, and greatly if their masses differ widely.", "The conductivity is a mean over directions, for the perfect lattice as it is at 0 K, whether or not that survives to this temperature.", "The force constants were fitted to the forces in 70 randomly displaced supercells, with Born charges found by perturbation theory with PBEsol, on the crystal as relaxed in that.", "The forces are those of the ferromagnetic state that was calculated, at 0 K. Heat that the spins carry is left out, and so is their scattering of phonons. That scattering would lower the lattice's part, above all where the spins are disordered. In our test at 300 K, MnF₂, MnO and MnTe, and NiO and Fe₂O₃ with a U, came out at 0.7 to 1.4 times their measured conductivities, but Cr₂O₃ at 3.4 times.", "The strongest bonds set the cubic forces' share, which says little of a loosely held atom.", "The carriers' medians are weighted by the heat that each mode carries, and that of the free path needn't be the product of the other two. These medians follow whichever modes still carry the heat, so more scattering can raise them.", "Branches are counted from the lowest at each wavevector.", "The phonons' mesh has 315 wavevectors, and a listed mode's share of the heat is that of all its equivalent wavevectors together. The modes nearest Γ also stand for the longer waves that the mesh misses, so their shares, and those of the lowest frequencies, depend on the mesh.", "Tunnelling between branches is in the conductivity, and is left out of the shares of the heat and of the medians.", "The heat capacity and the diffusivity too are the vibrations' alone.", "Wavevectors q are in the reciprocal axes of the conventional cell.", "The remaining notes are on the crystal's structure and ground state.", "In a wide-gap oxide of Ti, V, Nb, Ta, Mo or W, the gap in r²SCAN is typically 0 to 15% below the measured edge of absorption, by our tests.", "r²SCAN can choose the wrong magnetic order, or give one to a crystal that really has none."], "caution": "The crystal's structure or ground state is in some doubt; see the notes after the results.", "values": {"conductivity_W_per_m_K": 2.4, "conductivity_by_axis_W_per_m_K": {"a": 2.4, "b": 2.4, "c": 2.3}, "principal_conductivities_W_per_m_K": [2.3, 2.4, 2.6], "isotopically_pure_conductivity_W_per_m_K": 2.4, "conductivity_in_100_nm_grains_W_per_m_K": 2.0, "conductivity_by_axis_within_one_100_nm_grain_W_per_m_K": {"a": 2.0, "b": 2.0, "c": 1.9}, "frequency_below_which_heat_is_carried_in_100_nm_grains_cm-1": {"50%": 69, "90%": 212}, "percent_of_heat_by_the_lowest_three_branches_in_100_nm_grains": 55, "lattice_thermal_diffusivity_mm2_per_s": 1.0, "isochoric_heat_capacity_MJ_per_m3_K": 2.39, "heat_carriers": {"median_free_path_nm": 18, "median_speed_km_per_s": 2.7, "median_lifetime_ps": 6.0, "percent_of_heat_capacity_that_carries_half_the_heat": 0.53}, "frequency_below_which_heat_is_carried_cm-1": {"50%": 59, "90%": 176}, "percent_of_heat_by_frequency_cm-1": {"0 to 50": 41, "50 to 100": 30, "100 to 150": 17, "150 to 200": 4, "200 to 250": 2, "250 to 300": 1, "300 to 350": 2, "over 350": 4}, "percent_of_heat_by_branch": {"1": 21, "2": 19, "3": 24, "4": 1, "5": 2, "6": 1, "7 to 60": 32}, "modes_that_carry_the_most_heat": [{"branch": 3, "at": "q = (1/9, 0, 0)", "equivalent_wavevectors": 2, "frequency_cm-1": 46, "speed_km_per_s": 5.7, "lifetime_ps": 15, "percent_of_heat": 3.9}, {"branch": 3, "at": "q = (0, 0, 1/5)", "equivalent_wavevectors": 2, "frequency_cm-1": 51, "speed_km_per_s": 6.0, "lifetime_ps": 13, "percent_of_heat": 3.8}, {"branch": 3, "at": "q = (1/9, 0, −1/5)", "equivalent_wavevectors": 2, "frequency_cm-1": 44, "speed_km_per_s": 5.9, "lifetime_ps": 13, "percent_of_heat": 3.4}, {"branch": 3, "at": "q = (0, 1/7, 1/5)", "equivalent_wavevectors": 4, "frequency_cm-1": 69, "speed_km_per_s": 5.7, "lifetime_ps": 6.6, "percent_of_heat": 3.1}, {"branch": 3, "at": "q = (0, 1/7, 0)", "equivalent_wavevectors": 2, "frequency_cm-1": 48, "speed_km_per_s": 5.6, "lifetime_ps": 10, "percent_of_heat": 3.1}, {"branch": 3, "at": "q = (1/9, 1/7, −1/5)", "equivalent_wavevectors": 4, "frequency_cm-1": 66, "speed_km_per_s": 5.5, "lifetime_ps": 6.5, "percent_of_heat": 2.9}, {"branch": 1, "at": "q = (0, 1/7, 0)", "equivalent_wavevectors": 2, "frequency_cm-1": 27, "speed_km_per_s": 3.2, "lifetime_ps": 27, "percent_of_heat": 2.8}, {"branch": 2, "at": "q = (0, 1/7, 0)", "equivalent_wavevectors": 2, "frequency_cm-1": 30, "speed_km_per_s": 3.5, "lifetime_ps": 19, "percent_of_heat": 2.2}], "heat_capacity_weighted_anharmonic_linewidth_percent_of_frequency": 3.8, "cubic_forces_at_classical_thermal_displacements_percent_of_harmonic": 15, "four_phonon_percent_of_heat_carrying_phonons_scattering": 13, "tunnelling_percent_of_conductivity": 20}, "structure": {"cell": {"a": 5.83, "b": 5.935, "c": 10.116, "beta": 124.95}, "sites": [["Sr", "4e", 0.2592, 0.0407, 0.7494], ["Gd", "2a", 0, 0, 0], ["Nb", "2d", 0.5, 0, 0.5], ["O", "4e", 0.1809, 0.0283, 0.2678], ["O", "4e", 0.2696, 0.6927, 0.0438], ["O", "4e", 0.3593, 0.2255, 0.0488]], "relaxed_in": "r²SCAN", "starting_structure": "a calculated one from the Open Quantum Materials Database"}, "ground_state": {"method": "r²SCAN", "program": "dft", "energy_above_hull_meV_per_atom": 0, "magnetic_order": "ferromagnetic", "kind_of_order_is_decided_in_this_method": false}, "notes_on_the_results": {"notes": ["The direction of the lowest principal value lies 19° from c.", "The conductivity would be 13% higher without four-phonon scattering, and unchanged in the relaxation-time approximation.", "Our own correction for the longest sound waves, which phono3py's mesh samples poorly, gives 14% of the conductivity.", "The grains' walls are taken to scatter every phonon. The conductivity in grains includes 0.48 W/(m K) of tunnelling, which was calculated again with the walls' scattering added to the modes' widths. The values by axis within one grain include tunnelling.", "Tunnelling isn't calculated again for the mean values without four-phonon scattering and with one isotope of each element, but is held at 0.48 W/(m K).", "By the fitted force constants, the lowest optical mode at Γ is 83 cm⁻¹, with 44% of its kinetic energy on Gd, 35% on Sr and 14% on O; and the lowest mode of the waves that double the cell, at q = (0, 0, 1/2), is 58 cm⁻¹, moving the atoms mostly along a, with 37% of its kinetic energy on Gd, 34% on Sr, 16% on O and 13% on Nb. A mode can be low because its atoms are heavy, so these shares needn't show which atom is held most loosely.", "A separate calculation of its harmonic spectrum, by frozen waves, found no imaginary mode at its own wavevectors.", "The remaining notes are on the crystal's structure and ground state.", "Learned potentials relaxed some other structures of this formula and put them higher, and DFT didn't calculate them, so one may still be lower.", "The magnetic order is undecided, since the lowest states are too close to rank with confidence.", "The gap depends on the order: in r²SCAN and on the same k-points, another state, with opposed spins and no net moment, has a gap that is 0.17 eV wider."]}, "run_times": {"this_property": ["Drawing of randomly displaced supercells: 2 s on 4 vCPUs (Intel Xeon).", "r²SCAN single point, 74 runs (spin-polarised): from 12 s (80 atoms, 2 k-points) to 63 s (100 atoms, 2×2×2 k-mesh) on 16 vCPUs (AMD EPYC), summing to 35 min.", "PBEsol single point (20 atoms, 36 k-points, spin-polarised): 18 s on 4 vCPUs (AMD EPYC).", "PBEsol single point (20 atoms, 150 k-points, spin-polarised): 17 s on 16 vCPUs (AMD EPYC).", "PBEsol relaxation (20 atoms, 36 k-points, spin-polarised, 6 steps): 16 s on 16 vCPUs (AMD EPYC).", "PBEsol single point with band energies, 2 runs (20 atoms, 150 k-points, spin-polarised): 18 s (bands at 22 k-points) and 29 s (bands at 97 k-points) on 16 vCPUs (AMD EPYC).", "PBEsol DFPT permittivity and Born charges with their ground state (20 atoms, 60 k-points, further k-points of its own for the field's response, spin-polarised): 66 s on 16 vCPUs (AMD EPYC).", "phono3py and FourPhonon, phonon Boltzmann transport with three-phonon scattering and randomly sampled four-phonon processes, after a fit of force constants to given forces (20 atoms, 315 three-phonon q-points): 4.7 min on 16 vCPUs (AMD EPYC).", "Together these used 11 vCPU-hours."]}}